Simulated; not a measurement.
{"material": "amorphous B₇₀Al₃₀ oxynitride with 32% N", "nominal_atomic_percent": {"Al": 13.08, "B": 30.53, "N": 18.05, "O": 38.35}, "how_its_cells_were_made": "The learned potential PET-MAD-S 1.6 cooled 6 melts of about 102 atoms (starting temperature 3200 to 3700 K) at 89 to 100 K/ps, with its pressure corrected to DFT's, to 45% of their starting temperature, and then to 300 K in a few ps. VASP, in r²SCAN+rVV10 without spin, then relaxed each glass's atoms and volume at 0 K. Springs kept the hot anions from pairing. So fast a quench leaves more disorder than a real glass has, and the composition may really crystallise or unmix.", "cell": "Number 4 of 6. One cell's values scatter about the glass's.", "atoms_in_the_cell": {"Al": 13, "B": 31, "N": 18, "O": 39}, "structure": {"method": "A learned potential's quench, last relaxed in r²SCAN+rVV10 by our DFT code.", "cubic_cell_side_angstrom": 10.611, "positions_angstrom": {"Al": [[7.75, 9.27, 4.02], [8.03, 2.67, 2.56], [4.27, 9.59, 3.68], [3.59, 0.14, 0.33], [9.87, 0.02, 2.87], [1.62, 3.55, 7.91], [1.23, 4.12, 0.43], [0.74, 9.67, 0.87], [4.4, 2.95, 7.05], [9.24, 8.43, 9.73], [9.57, 6.47, 4.16], [4.95, 2.5, 4.0], [9.31, 2.55, 10.07]], "B": [[2.04, 0.27, 2.55], [3.57, 7.33, 5.17], [3.05, 1.02, 5.41], [3.48, 5.47, 6.77], [5.95, 0.45, 9.19], [0.85, 1.34, 6.86], [4.67, 9.14, 8.9], [3.24, 2.56, 9.67], [9.75, 0.32, 8.14], [7.83, 9.69, 1.12], [8.36, 4.77, 5.66], [6.47, 0.43, 2.72], [2.45, 8.48, 9.82], [0.08, 8.81, 7.39], [6.45, 9.61, 7.4], [7.12, 1.4, 0.44], [9.49, 4.15, 7.71], [10.02, 10.39, 5.71], [2.47, 2.73, 2.35], [3.54, 7.55, 7.64], [2.49, 4.75, 5.41], [6.95, 4.44, 7.59], [6.71, 4.56, 4.11], [0.16, 1.74, 1.64], [0.62, 6.98, 0.13], [0.15, 4.47, 5.63], [7.84, 7.99, 6.18], [0.48, 7.88, 5.81], [7.92, 6.4, 8.32], [9.43, 7.94, 1.84], [9.73, 5.37, 9.81]], "N": [[0.15, 4.21, 7.05], [0.18, 5.62, 0.09], [7.05, 0.28, 1.4], [6.1, 9.95, 3.56], [8.26, 4.23, 6.98], [8.66, 9.16, 2.26], [9.44, 4.13, 9.19], [1.53, 1.58, 2.28], [9.98, 9.47, 8.43], [2.21, 9.66, 10.53], [4.96, 10.23, 9.76], [3.47, 8.42, 8.79], [0.19, 9.27, 6.02], [3.33, 5.91, 5.41], [10.11, 0.8, 6.75], [10.34, 8.09, 0.64], [9.57, 4.86, 4.96], [2.97, 4.11, 6.71]], "O": [[7.22, 5.36, 5.12], [5.89, 3.72, 7.28], [0.56, 7.49, 7.2], [9.28, 1.14, 9.09], [9.19, 10.4, 4.54], [8.93, 6.6, 9.32], [0.02, 2.78, 0.67], [7.23, 9.22, 6.3], [0.46, 7.17, 4.7], [1.26, 1.85, 8.03], [6.91, 5.54, 8.47], [5.66, 8.68, 7.98], [7.95, 2.48, 0.75], [3.28, 10.51, 4.77], [1.01, 9.89, 2.72], [9.59, 1.82, 2.8], [10.27, 0.45, 1.06], [5.48, 4.07, 4.32], [8.1, 7.22, 7.24], [3.92, 7.92, 4.02], [6.5, 0.26, 7.91], [3.71, 6.21, 7.87], [6.45, 1.78, 3.17], [8.29, 7.76, 4.89], [3.37, 10.43, 2.23], [7.87, 9.14, 10.5], [9.36, 6.79, 2.49], [1.77, 1.37, 5.79], [3.51, 8.07, 6.37], [1.75, 7.29, 10.07], [3.35, 1.86, 0.2], [7.54, 4.21, 3.07], [3.61, 2.46, 3.01], [2.26, 3.65, 9.61], [1.32, 4.46, 4.84], [4.22, 1.88, 5.6], [2.16, 3.95, 1.84], [3.95, 2.29, 8.56], [6.53, 1.5, 9.87]]}}, "density": {"method": "The volume that VASP's r²SCAN+rVV10 gave after the learned potential's quench.", "known_error": "It was 4% from the measured density (root mean square) in 45 oxide glasses and dense films.", "g_per_cm3": 2.17}, "thermal_conductivity": {"method": "Calculated by the harmonic theory of Allen and Feldman, in r²SCAN+rVV10 without spin, by our plane-wave PAW DFT code. That relaxed the cell's atoms again at its volume, to 0.003 eV/Å, and found its force constants by perturbation theory, at 500 eV and Γ. They were interpolated to 4×4×4 wavevectors, with the long-ranged forces of the Born charges. A mode's diffusivity sums its couplings to the others by the heat flux, and we gave that sum's delta function a Gaussian's standard deviation of 2 meV, which is four spacings of the lower half of the modes. The modes have Bose–Einstein statistics, and the structure is frozen at every temperature. Anharmonicity, the long free paths of sound waves, any electrons' heat and a film's interfaces are left out.", "known_error": "It usually reads low, and it failed its check on films. For about 55 bulk oxide glasses at room temperature, it gave a median 0.8 of the measured value, and 0.65 to 1.1 for eight in ten. About a quarter of those were measured as diffusivities, which we multiplied by our own heat capacities. For 19 oxide and nitride films the median was 0.8 too, but that range was 0.5 to 1.6, and it predicted the changes between one laboratory's films no better than assuming none. In–Zn and In–Ga–Zn oxides read 0.45 to 0.75, and no oxide of Hf or Zr could be checked. Other temperatures are nearly unchecked, and the cold values can be much lower still, as Si₃N₄'s was at 100 K.", "at_300_k_w_per_m_k": 0.718, "along_x_y_and_z_at_300_k_w_per_m_k": [0.764, 0.666, 0.723], "by_temperature_w_per_m_k": {"100 K": 0.321, "150 K": 0.461, "200 K": 0.567, "250 K": 0.651, "300 K": 0.718, "400 K": 0.816, "500 K": 0.884, "600 K": 0.931}}, "dielectric_response": {"method": "Perturbation theory in r²SCAN+rVV10 by our DFT code, on a shifted 2×2×2 mesh, with the ions' part from the harmonic modes at Γ. One soft mode can dominate that part in a cell.", "known_error": "These weren't themselves checked against measurements. In 356 oxide cells both constants were a median 2% above those of a method in VASP, whose static constant erred by about 25% against measured oxides. That one was 1.6 to 1.8 times too high for five of nine films with much La or Zr, and only 0.4 to 0.6 of the four highest measured constants, those of Nb₂O₅, SrTa₂O₆, LaLuO₃ and a bismuth borate.", "electronic_dielectric_constant": 2.6, "static_dielectric_constant": 4.9, "mean_born_charges_e": {"Al": 2.72, "B": 2.02, "N": -1.86, "O": -1.65}}, "run_times": ["r²SCAN+rVV10 relaxation, perturbation theory with a field and Allen–Feldman sums in our DFT code (101 atoms): 315 s on 16 vCPUs (AMD EPYC)."]}